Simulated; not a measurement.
{"formula": "CaCoRhB2", "space_group": "I-4m2", "property": "Bader charges", "method": {"name": "r²SCAN, with Bader's analysis of the density", "program": "our DFT code", "known_error": "In our tests on over 100 crystals, our DFT code's and VASP's mean charges of an element differed by 0.01 e in the median, and by about 0.3 e at most, in perchlorates, where our DFT code's match a calculation with all the electrons."}, "notes": ["A Bader charge is not an oxidation state: in a salt it's usually smaller, and in an alloy it also counts how the atoms share the space.", "Our own script averages the atoms' charges, and gives any maximum of the density on a bond between two like atoms of a non-metal or metalloid to those atoms.", "Electrons between the atoms, as in an electride, count as an atom's unless the density has a maximum there.", "The remaining notes are on the crystal's structure and ground state.", "r²SCAN puts the magnetic metals Cr, Fe and Co too low in energy beside many of their compounds, so one that has been made can seem unstable, most of all where that element is among its competing phases."], "values": {"mean_charges_e": {"Ca": 1.44, "Co": -0.06, "Rh": -0.67, "B": -0.35}, "mean_basin_volumes_Å3": {"Ca": 13.2, "Co": 12.6, "Rh": 17.5, "B": 12.2}}, "structure": {"cell": {"a": 3.712, "c": 9.841}, "sites": [["Ca", "2a", 0, 0, 0], ["Co", "2c", 0, 0.5, 0.25], ["Rh", "2d", 0, 0.5, 0.75], ["B", "4e", 0, 0, 0.3343]], "relaxed_in": "r²SCAN", "starting_structure": "a calculated one from the Alexandria database"}, "ground_state": {"method": "r²SCAN", "program": "our DFT code", "energy_above_hull_meV_per_atom": 71, "magnetic_order": "none"}, "run_times": {"this_property": ["Our DFT code, r²SCAN single point with Bader charges (5 atoms, 1,600 k-points): 22 s on 4 vCPUs (Intel Xeon)."]}}